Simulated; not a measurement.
{"formula": "AuF3", "space_group": "P6_122", "property": "electronic permittivity and Born charges", "method": {"name": "HSE06 perturbation theory, with the ions held, on the structure from r²SCAN+rVV10", "program": "dft", "known_error": "In our tests of HSE06 on 19 crystals without moments, the electronic permittivity was typically 2% from the measured one, and at worst 35% too low."}, "notes": ["The indices and the reflectance, at normal incidence, hold well below the gap and above the vibrations, and the polarisability is by Clausius and Mossotti's relation. A single permittivity is a mean over directions, and the single index and the reflectance follow from the mean electronic permittivity. The principal indices are listed lowest first, and the birefringence is their spread.", "Tensors have x along a and y in the plane of a and b, and a Born tensor is that of the atom at its site's listed position, with a row for each direction of the field. An element's sites are numbered in the structure's order.", "The structure's stability wasn't tested in HSE06.", "The values leave out spin–orbit coupling.", "The remaining notes are on the crystal's structure and ground state.", "In our tests on compounds of Rh, Ir, Pd, Pt or Au with oxygen or a halogen, the gap in r²SCAN+rVV10 was typically 30 to 50% narrower than HSE06's, which may itself be too wide.", "With spin–orbit coupling a gap in r²SCAN+rVV10 is usually too narrow, so it needn't be nearer the real one than the gap without."], "values": {"electronic_permittivity": 2.93, "refractive_index": 1.71, "principal_refractive_indices": [1.628, 1.628, 1.868], "birefringence": 0.24, "reflectance_below_the_gap": 0.069, "electronic_polarisability_Å3_per_formula_unit": 5.54, "electronic_permittivity_tensor": [[2.65, 0, 0], [0, 2.65, 0], [0, 0, 3.49]], "born_charges_e": [{"site": "Au", "mean": 2.49, "tensor": [[1.56, 0, -0.36], [0, 2.49, 0], [-0.5, 0, 3.42]]}, {"site": "F1", "mean": -0.98, "tensor": [[-0.55, 0, 0], [0, -0.93, -0.93], [0, -0.91, -1.46]]}, {"site": "F2", "mean": -0.75, "tensor": [[-0.72, -0.22, 0.37], [-0.2, -0.56, 0.25], [0.44, 0.42, -0.98]]}]}, "structure": {"cell": {"a": 4.981, "c": 16.574}, "sites": [["Au", "6b", 0.235, 0.47, 0.25], ["F", "6a", 0.1426, 0, 0], ["F", "12c", 0.2214, 0.5414, 0.6623]], "relaxed_in": "r²SCAN+rVV10", "starting_structure": "a calculated one from the Materials Project"}, "ground_state": {"method": "r²SCAN+rVV10", "program": "dft", "energy_above_hull_meV_per_atom": 0, "magnetic_order": "none"}, "run_times": {"this_property": ["HSE06 single point (24 atoms, 32 k-points): 45 s on 16 vCPUs (AMD EPYC).", "HSE06 DFPT permittivity and Born charges with their ground state (24 atoms, 32 k-points, further k-points of its own for the field's response): 91 s on 32 vCPUs (AMD EPYC).", "Together these used 61 vCPU-minutes."]}}